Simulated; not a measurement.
{"formula": "Sc6RuRh", "space_group": "I4/mmm", "property": "electric field gradients and quadrupole couplings", "method": {"name": "r²SCAN", "program": "dft", "known_error": "In our tests on 74 crystals, none a known magnet or with a U, 83 quadrupole couplings lay typically 10% from the measured ones, but small ones can be far off, and in four salts with nearly degenerate d orbitals Fe's Mössbauer splittings were mostly 1.6 to 3 times too large."}, "notes": ["The gradients are for atoms at rest. Vzz is the tensor's principal value of largest size. A coupling is the size of eQVzz/h, for the isotope's tabulated quadrupole moment Q (Stone, IAEA, INDC(NDS)-0833, 2021). A site's number counts its element's sites in the structure's order.", "The gradients are those of the magnetic state, whose order, uneven filling of the orbitals or slight distortion can give a site a gradient or an asymmetry that the structure's symmetry forbids. Where it makes a site's atoms differ, the largest is given. An NQR line leaves out the hyperfine field of that order, which would split it.", "The remaining notes are on the crystal's structure and ground state.", "r²SCAN can give a metal moments that are too large, or that the real one lacks, and can choose the wrong order."], "caution": "Some of these results are doubtful; see the notes after them.", "values": {"sites": {"Sc1": {"Vzz_1e21_V_per_m2": 1.13, "asymmetry": 0.0, "Vzz_axis": "along c", "isotope": "45Sc", "quadrupole_coupling_size_MHz": 5.99, "highest_NQR_line_MHz": 1.28}, "Sc2": {"Vzz_1e21_V_per_m2": -0.51, "asymmetry": 0.39, "Vzz_axis": "at right angles to c", "isotope": "45Sc", "quadrupole_coupling_size_MHz": 2.73, "highest_NQR_line_MHz": 0.575}, "Ru": {"Vzz_1e21_V_per_m2": 0.34, "asymmetry": 0.0, "isotope": "101Ru", "quadrupole_coupling_size_MHz": 3.82, "highest_NQR_line_MHz": 1.15}, "Rh": {"Vzz_1e21_V_per_m2": 3.4, "asymmetry": 0.0}}}, "structure": {"cell": {"a": 4.596, "c": 15.839}, "sites": [["Sc", "4e", 0, 0, 0.2476], ["Sc", "8g", 0, 0.5, 0.0976], ["Ru", "2a", 0, 0, 0], ["Rh", "2b", 0, 0, 0.5]], "relaxed_in": "r²SCAN", "starting_structure": "a calculated one from the Alexandria database"}, "ground_state": {"method": "r²SCAN", "program": "dft", "energy_above_hull_meV_per_atom": 55, "magnetic_order": "ferromagnetic"}, "notes_on_the_results": {"notes": ["At Ru and Rh, a coarser mesh of k-points may change the gradient by up to a quarter, or by 0.04 × 10²¹ V/m² where it is small."]}, "run_times": {"this_property": ["r²SCAN single point with electric field gradients, 2 runs (8 atoms, spin-polarised): 59 s (1,125 k-points) and 68 s (2,700 k-points) on 16 vCPUs (Intel Xeon)."]}}